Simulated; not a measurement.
{"formula": "Sr2PdZn3", "space_group": "Fmmm", "property": "relaxed structure and formation energy", "method": {"name": "r²SCAN", "program": "dft", "known_error": "On alloys and other crystals with few anions or none in our tests, it missed measured formation enthalpies by 0.05 eV per atom and volumes by 1.5% on average. Its competing phases and elements may have used any of our builds. Put on one zero, their energies agreed within 0.13 meV per atom in nine of ten, but about one magnetic run in fifty ended in another state."}, "notes": ["A learned potential took the relaxation's first steps, and DFT finished it. No distortion of lower symmetry was looked for, except any that an order of spins or orbitals brings, so the crystal may be unstable against one.", "The hull is built from a list of measured and predicted phases of these elements, in the same method. Most of those were relaxed by a learned potential and then loosely by DFT, which in a few left the potential's cell as it was.", "In our tests the cohesive energies of 22 transition metals missed by 0.4 eV per atom on average, and a compound carries its elements' errors in proportion.", "The states at the Fermi level are averaged over about 0.1 eV.", "A label such as Sr1 counts that element's sites, in the structure's order.", "The formation energy is relative to fcc Sr (ferromagnetic in r²SCAN, unlike the real metal; the moments lower that metal by about 8 meV per Sr atom), fcc Pd (ferromagnetic in r²SCAN, unlike the real metal; the moments lower that metal by about 10 meV per Pd atom) and hcp Zn."], "structure": {"cell": {"a": 8.545, "b": 8.915, "c": 15.425}, "sites": [["Sr", "8f", 0.25, 0.25, 0.25], ["Sr", "8g", 0.2448, 0, 0], ["Pd", "8i", 0, 0, 0.1664], ["Zn", "8i", 0, 0, 0.3315], ["Zn", "16m", 0, 0.248, 0.0838]], "relaxed_in": "r²SCAN", "before_relaxation": {"source": "a calculated one from the Alexandria database", "space_group": "Fmmm", "cell": {"a": 8.464, "b": 9.07, "c": 15.657}, "sites": [["Sr", "8f", 0.25, 0.25, 0.25], ["Sr", "8g", 0.2444, 0, 0], ["Pd", "8i", 0, 0, 0.166], ["Zn", "8i", 0, 0, 0.3311], ["Zn", "16m", 0, 0.2483, 0.0841]]}}, "values": {"formation_energy_eV_per_atom": -0.393, "energy_above_hull_meV_per_atom": 16, "cohesive_energy_eV_per_atom": 2.41, "band_gap_eV": 0.0, "states_at_fermi_level_per_eV_per_atom": 0.47, "unenhanced_sommerfeld_coefficient_mJ_per_K2_per_mol_of_atoms": 1.1, "density_g_per_cm3": 5.4, "volume_Å3_per_atom": 24.48, "magnetic_order": "none", "dimensions_of_bonding": 3, "is_polar": false, "nearest_neighbours_Å": {"Pd–Zn": 2.55, "Sr–Zn": 3.31}, "neighbours": {"Sr1": "8 Zn (4 at 3.33 and 4 at 3.34 Å) and 4 Pd at 3.35 Å", "Sr2": "10 Zn (4 at 3.31 and 6 at 3.39 Å) and 2 Pd at 3.31 Å", "Pd": "3 Zn at 2.55 Å and 6 Sr (2 at 3.31 and 4 at 3.35 Å)", "Zn1": "1 Pd at 2.55 Å, 2 Zn at 2.60 Å and 6 Sr (4 at 3.33 and 2 at 3.39 Å)", "Zn2": "1 Pd at 2.55 Å, 2 Zn at 2.59 and 2.60 Å and 6 Sr (2 at 3.31, 2 at 3.34 and 2 at 3.39 Å)"}, "lowest_mixture_of_other_formulas": [{"formula": "SrZn2", "space_group": "Imma", "share_of_atoms": 0.5, "formation_energy_eV_per_atom": -0.246, "structure_is_from": "the Materials Project"}, {"formula": "SrPdZn", "space_group": "P6_3/mmc", "share_of_atoms": 0.5, "formation_energy_eV_per_atom": -0.573, "structure_is_from": "Alexandria"}], "energy_above_that_mixture_meV_per_atom": 16}, "notes_on_the_results": {"notes": ["Another structure of this formula, one from Alexandria in space group Pmm2, lies 6 meV per atom below the crystal. That structure has a formation energy of −0.399 eV per atom and 24.6 Å³ per atom, and is listed with 6 atoms in its primitive cell. On its own mesh of k-points, that structure's gap is zero in r²SCAN.", "No lower state came from starting with parallel spins."]}, "run_times": {"relaxation_and_ground_state": ["The learned potential PET-MAD, first guess at the structure, which DFT may not use (12 atoms): 14 s on 4 vCPUs (AMD EPYC).", "r²SCAN single point, 5 runs (12 atoms): from 12 s (128 k-points, light settings) to 26 s (288 k-points) on 4 vCPUs (AMD EPYC), summing to 96 s.", "r²SCAN relaxation (12 atoms, 147 k-points, 5 steps): 11 s on 16 vCPUs (AMD EPYC).", "r²SCAN single point with band energies (12 atoms, 189 k-points, bands at 137 k-points): 15 s on 16 vCPUs (AMD EPYC).", "Together these used 14 vCPU-minutes."]}}